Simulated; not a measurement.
{"formula": "CaTiO3", "space_group": "Pm-3m", "property": "dielectric response", "method": {"name": "r²SCAN perturbation theory, at 0 K", "program": "dft"}, "notes": ["The indices and the reflectance, at normal incidence, hold well below the gap and above the vibrations, and the polarisability is by Clausius and Mossotti's relation.", "Tensors have x along a and y in the plane of a and b, and a Born tensor is that of the atom at its site's listed position, with a row for each direction of the field.", "The listed frequencies are harmonic, at Γ and transverse, with each degenerate set given once, and a negative one is imaginary. Stability away from Γ wasn't calculated.", "The remaining notes are on the crystal's structure and ground state.", "The gap in r²SCAN is typically 20 to 30% too narrow, by our tests."], "structure": {"cell": {"a": 3.852}, "sites": [["Ca", "1a", 0, 0, 0], ["Ti", "1b", 0.5, 0.5, 0.5], ["O", "3c", 0, 0.5, 0.5]], "relaxed_in": "r²SCAN", "starting_structure": "a calculated one from the Materials Project"}, "values": {"static_permittivity": null, "electronic_permittivity": 5.58, "ionic_permittivity": null, "refractive_index": 2.36, "principal_refractive_indices": [2.362, 2.362, 2.362], "birefringence": 0.0, "reflectance_below_the_gap": 0.164, "electronic_polarisability_Å3_per_formula_unit": 8.25, "static_permittivity_tensor": null, "electronic_permittivity_tensor": [[5.58, 0, 0], [0, 5.58, 0], [0, 0, 5.58]], "born_charges_e": [{"site": "Ca", "mean": 2.53}, {"site": "Ti", "mean": 7.08}, {"site": "O", "mean": -3.2, "tensor": [[-5.67, 0, 0], [0, -1.97, 0], [0, 0, -1.97]]}], "infrared_active_frequencies_cm-1": [-131, 183, 589], "permittivity_that_each_adds": null, "other_optical_frequencies_cm-1": [175], "highest_polar_longitudinal_frequency_cm-1": 844}, "measured": ["Measured on CaTiO3 (Pnma): electronic permittivity 6 (square of refractive index).", "Measured on CaTiO3 (Pnma): electronic permittivity 6 (from n squared).", "Measured on CaTiO3 (perovskite, orthorhombic, Pnma): refractive index 2.38 (at 589 nm).", "Measured on CaTiO3 (perovskite, Pnma): refractive index 2.34 (mean index).", "Measured on CaTiO3 (perovskite, orthorhombic, Pnma): refractive index 2.3 (single crystal, at 589 nm, mean refractive index).", "Measured on CaTiO3 (perovskite, Pnma): size of the birefringence 0.017 (at 589 nm).", "Measured on CaTiO3 (perovskite, orthorhombic, Pnma): size of the birefringence 0.002 (single crystal, at 589 nm)."], "ground_state": {"method": "r²SCAN", "program": "dft", "energy_above_hull_meV_per_atom": 66, "magnetic_order": "none"}, "notes_on_the_results": {"notes": ["The static permittivity is too unsure to count as a result. A vibration at Γ is imaginary, at 131i cm⁻¹, so in r²SCAN the crystal would distort, unless zero-point motion or heat holds it. The ions' response holds only at a minimum. Moving the atoms along the vibration at 131i cm⁻¹ would lower the space group to P4mm, R3m or Amm2, or further, depending on how its components are combined. From the electrons and the real vibrations alone, the static permittivity would be 24.7.", "The lowest optical vibration's kinetic energy is 61% O and 33% Ca, and the highest one's 99% O.", "The structure's symmetry forbids piezoelectricity.", "The remaining notes are on the crystal's structure and ground state.", "The crystal lies 66 meV per atom above another structure of this formula, a measured one (COD 1567488) in space group Pnma."], "on_the_method": {"known_error": "In our tests against measurements, in r²SCAN, electronic permittivities over 5, in transition metals' compounds, were typically 16% too high (12 crystals)."}}, "run_times": {"this_property": ["r²SCAN DFPT Γ-point phonons, permittivity and Born charges with their ground state (5 atoms, 256 k-points, 256-point k-mesh for the field's response in a reduced basis): 41 s on 4 vCPUs (AMD EPYC)."]}}